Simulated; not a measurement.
{"formula": "KCa2AcTe4", "space_group": "P2/m", "property": "spin–orbit splittings at the band edges", "method": {"name": "r²SCAN with spin–orbit coupling", "program": "dft", "known_error": "In our tests on 11 semiconductors with no atom heavier than tellurium, r²SCAN's split-off energies were typically 5% under the measured ones (in Carrier and Wei, arXiv:cond-mat/0403409), while its gaps are usually too narrow, and its spin splittings have had only one test against measurement (Sakano et al., arXiv:1205.3005)."}, "notes": ["The bands, and so the gap, were made self-consistent with spin–orbit coupling, with no atom moved.", "The crystal has an inversion, which with time reversal keeps every level twofold, so no band's spins are split.", "The remaining notes are on the crystal's structure and ground state.", "The gap in r²SCAN+rVV10 is typically 20 to 30% too narrow, by our tests.", "With spin–orbit coupling a gap in r²SCAN+rVV10 is usually too narrow, so it needn't be nearer the real one than the gap without."], "values": {"r²SCAN_gap_without_the_coupling_eV": 1.37, "r²SCAN_gap_with_the_coupling_eV": 1.15, "valence_top_at": "Γ", "conduction_bottom_at": "Γ", "valence_spin_splitting_meV": 0, "valence_spin_splitting_coefficient_α_eV_Å": 0, "conduction_spin_splitting_meV": 0, "conduction_spin_splitting_coefficient_α_eV_Å": 0}, "structure": {"cell": {"a": 8.031, "b": 4.656, "c": 8.028, "beta": 108.69}, "sites": [["K", "1a", 0, 0, 0], ["Ca", "1e", 0.5, 0.5, 0], ["Ca", "1g", 0.5, 0, 0.5], ["Ac", "1f", 0, 0.5, 0.5], ["Te", "2m", 0.2642, 0, 0.7501], ["Te", "2n", 0.271, 0.5, 0.2645]], "relaxed_in": "r²SCAN+rVV10", "starting_structure": "a calculated one from the Alexandria database"}, "ground_state": {"method": "r²SCAN+rVV10", "program": "dft", "energy_above_hull_meV_per_atom": 44, "magnetic_order": "none"}, "notes_on_the_results": {"notes": ["Without the coupling, the valence edge at Γ has three levels within 169 meV. With it, the second pair of levels there lies 96 meV lower than the first, and the third 832 meV lower. The closest fit to one threefold level has a split-off energy of 774 meV. That doesn't count as a value, since without the coupling another level lies 687 meV lower, and the coupling here may be strong enough to mingle the two.", "Without the coupling, the conduction edge isn't a threefold level that lies clear of the other bands, so it gets no split-off energy."]}, "run_times": {"this_property": ["r²SCAN single point, 2 runs (8 atoms): 14 s (32 k-points) and 40 s (128 k-points) on 4 vCPUs (Intel Xeon).", "r²SCAN single point with band energies (8 atoms, 32 k-points, bands at 96 k-points): 22 s on 16 vCPUs (Intel Xeon).", "r²SCAN single point with band energies (8 atoms, 32 k-points, bands at 5 k-points): 16 s on 4 vCPUs (Intel Xeon).", "r²SCAN+SOC single point with band energies (8 atoms, 32 k-points, with a search for the band edges over many further k-points): 6.1 min on 16 vCPUs (Intel Xeon).", "Together these used 1.8 vCPU-hours."]}}